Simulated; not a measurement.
{"formula": "Hf2SnC", "space_group": "P6_3/mmc", "property": "the elastic constants, and the bulk, shear and Young's moduli", "method": {"name": "small strains, starting from the crystal as relaxed in revPBE", "program": "our DFT code", "run_in": "revPBE", "as_run": ["Our DFT code strained the relaxed crystal, in revPBE."], "in_general": "The cell is strained slightly along each independent direction, its atoms are relaxed, and the elastic constants are read from the stresses, in the ground state's own method and magnetic order. The moduli are Hill's means for a dense polycrystal at 0 K. They say how a perfect crystal gives at first, and nothing of when it yields or breaks. Our DFT code, VASP or ABINIT gives the forces and stresses, and our own scripts fit the constants to them. Outside our DFT code they also relax the atoms, and they correct VASP's stress for its cutoff."}, "notes": ["Our DFT code strained the relaxed crystal, in revPBE."], "values": {"bulk_modulus_in_GPa": 132, "shear_modulus_in_GPa": 83, "Young's_modulus_in_GPa": 205}, "structure": {"cell": {"a": 3.353, "c": 14.628}, "sites": [["Hf", "4f", "1/3", "2/3", 0.5845], ["Sn", "2c", "1/3", "2/3", 0.25], ["C", "2a", 0, 0, 0]], "relaxed_in": "revPBE", "starting_structure": "a calculated one from the Materials Project"}, "notes_on_the_results": {"notes": ["Elastic constants in GPa (atoms relaxed under strains of about 2%, x along a and y in the plane of a and b): C₁₁ = 233, C₁₂ = 57.4, C₁₃ = 94.8, C₃₃ = 229, C₄₄ = 90.4.", "A polycrystal, by Hill's mean: bulk modulus 132 GPa, shear modulus 82.5 GPa, Young's modulus 205 GPa, Poisson's ratio 0.24."]}, "run_times": {"this_calculation": ["Our DFT code, revPBE relaxation in a fixed cell for the elastic constants, 4 runs (8 atoms, 2,000 k-points): from 12 s (3 steps) to 3.0 min (4 steps) on 16 vCPUs, summing to 6.4 min."]}}